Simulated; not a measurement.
{"formula": "La2Cu2Si", "space_group": "C2/m", "property": "Bader charges", "method": {"name": "r²SCAN, with Bader's analysis of the density", "program": "our DFT code", "known_error": "In our tests on over 100 crystals, our DFT code's and VASP's mean charges of an element differed by 0.01 e in the median, and by about 0.3 e at most, in perchlorates, where our DFT code's match a calculation with all the electrons."}, "notes": ["Sites are numbered by element in the order of the structure's list, and are given only where an element's atoms differ by 0.05 e or more.", "A Bader charge is not an oxidation state: in a salt it's usually smaller, and in an alloy it also counts how the atoms share the space.", "Our own script averages the atoms' charges, and gives any maximum of the density on a bond between two like atoms of a non-metal or metalloid to those atoms.", "Electrons between the atoms, as in an electride, count as an atom's unless the density has a maximum there."], "caution": "The crystal's structure or ground state is in some doubt; see the notes after the results.", "structure": {"cell": {"a": 11.022, "b": 4.192, "c": 11.169, "beta": 116.08}, "sites": [["La", "4i", 0.0999, 0, 0.3941], ["La", "4i", 0.3061, 0, 0.8655], ["Cu", "4i", 0.0395, 0, 0.909], ["Cu", "4i", 0.3942, 0, 0.3838], ["Si", "4i", 0.4217, 0, 0.177]], "relaxed_in": "r²SCAN", "starting_structure": "a calculated one from the Alexandria database"}, "values": {"mean_charges_e": {"La": 1.35, "Cu": -0.82, "Si": -1.07}, "charges_of_unlike_sites_e": {"La1": 1.23, "La2": 1.47, "Cu1": -0.62, "Cu2": -1.01}, "mean_basin_volumes_Å3": {"La": 24.7, "Cu": 21.4, "Si": 23.7}}, "ground_state": {"method": "r²SCAN", "program": "our DFT code", "energy_above_hull_meV_per_atom": 60, "magnetic_order": "ferromagnetic", "kind_of_order_is_decided_in_this_method": false}, "notes_on_the_results": {"notes": ["The remaining notes are on the crystal's structure and ground state.", "The magnetic order is undecided, since the lowest states are too close to rank with confidence. DFT often gives a metal weak moments that the real one lacks, so this one's may not be real."]}, "run_times": {"this_property": ["Our DFT code, r²SCAN single point with Bader charges, 2 runs (10 atoms, 480 k-points, spin-polarised): 58 s to 3.0 min each on 16 vCPUs."]}}